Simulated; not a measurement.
{"formula": "Fe2TiO4", "space_group": "C2/c", "property": "electric field gradients and quadrupole couplings", "method": {"name": "r²SCAN+U (U = 2.5 eV on Fe and 1.4 eV on Ti)", "program": "dft", "known_error": "In our tests on 74 crystals, none a known magnet or with a U, 83 quadrupole couplings lay typically 10% from the measured ones, but small ones can be far off, and in four salts with nearly degenerate d orbitals Fe's Mössbauer splittings were mostly 1.6 to 3 times too large."}, "notes": ["The gradients are for atoms at rest. Vzz is the tensor's principal value of largest size. A coupling is the size of eQVzz/h, for the isotope's tabulated quadrupole moment Q (Stone, IAEA, INDC(NDS)-0833, 2021). A site's number counts its element's sites in the structure's order.", "The gradients are those of the magnetic state, whose order, uneven filling of the orbitals or slight distortion can give a site a gradient or an asymmetry that the structure's symmetry forbids. Where it makes a site's atoms differ, the largest is given. An NQR line leaves out the hyperfine field of that order, which would split it.", "The remaining notes are on the crystal's structure and ground state.", "In our tests on oxides, the gap in r²SCAN with a U missed measured ones by 0.5 eV on average, and was about as often too wide as too narrow.", "r²SCAN+U can choose the wrong magnetic order, or give one to a crystal that really has none."], "caution": "The crystal's structure or ground state is in some doubt; see the notes after the results.", "structure": {"cell": {"a": 10.361, "b": 6.146, "c": 10.282, "beta": 106.91}, "sites": [["Fe", "4a", 0, 0, 0], ["Fe", "4c", 0.25, 0.25, 0], ["Fe", "8f", 0.1842, 0.2514, 0.3078], ["Ti", "4b", 0, 0.5, 0], ["Ti", "4e", 0, 0.7635, 0.25], ["O", "8f", 0.1083, 0.2592, 0.1032], ["O", "8f", 0.1094, 0.4828, 0.8736], ["O", "8f", 0.1114, 0.2752, 0.6215], ["O", "8f", 0.1178, 0.0326, 0.8598]], "relaxed_in": "r²SCAN+U (U = 2.5 eV on Fe and 1.4 eV on Ti)", "starting_structure": "a calculated one from the Materials Project"}, "values": {"sites": {"Fe1": {"Vzz_1e21_V_per_m2": 13.8, "asymmetry": 0.36}, "Fe2": {"Vzz_1e21_V_per_m2": 14.3, "asymmetry": 0.45}, "Fe3": {"Vzz_1e21_V_per_m2": 18.1, "asymmetry": 0.3}, "Ti1": {"Vzz_1e21_V_per_m2": 2.31, "asymmetry": 0.46, "Vzz_axis": "at 75° to its shortest bond (to O)", "isotope": "49Ti", "quadrupole_coupling_size_MHz": 13.8, "highest_NQR_line_MHz": 2.89}, "Ti2": {"Vzz_1e21_V_per_m2": 1.88, "asymmetry": 0.29, "Vzz_axis": "at 79° to its shortest bond (to O)", "isotope": "49Ti", "quadrupole_coupling_size_MHz": 11.2, "highest_NQR_line_MHz": 2.38}, "O1": {"Vzz_1e21_V_per_m2": 1.63, "asymmetry": 0.45, "isotope": "17O", "quadrupole_coupling_size_MHz": 1.01, "highest_NQR_line_MHz": 0.292}, "O2": {"Vzz_1e21_V_per_m2": 2.38, "asymmetry": 0.42, "isotope": "17O", "quadrupole_coupling_size_MHz": 1.47, "highest_NQR_line_MHz": 0.428}, "O3": {"Vzz_1e21_V_per_m2": 2.01, "asymmetry": 0.06, "isotope": "17O", "quadrupole_coupling_size_MHz": 1.24, "highest_NQR_line_MHz": 0.373}, "O4": {"Vzz_1e21_V_per_m2": 2.04, "asymmetry": 0.47, "isotope": "17O", "quadrupole_coupling_size_MHz": 1.26, "highest_NQR_line_MHz": 0.364}}}, "ground_state": {"method": "r²SCAN+U", "program": "dft", "energy_above_hull_meV_per_atom": 9, "magnetic_order": "ferrimagnetic"}, "notes_on_the_results": {"notes": ["The remaining notes are on the crystal's structure and ground state.", "The lowest calculated mixture of competing phases rests on the fitted energy of Fe, with which that metal's compounds are usually off by 0.1 eV for each of its atoms, and seldom by over 0.3. Alloys and other metal-rich compounds of Fe are left out in r²SCAN+U, and one of them might lower the mixture.", "The electrons with a U may settle in several states, and this is the lowest that a search found in this cell."]}, "run_times": {"this_property": ["r²SCAN+U single point with electric field gradients (28 atoms, 120 k-points, spin-polarised): 38 s on 16 vCPUs (AMD EPYC)."]}}